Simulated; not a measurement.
{"formula": "Na3PbF7", "space_group": "Cm", "property": "band gap", "method": {"name": "HSE06, without phonons or spin–orbit coupling, but for the values that name the coupling", "program": "dft"}, "notes": ["The change that spin–orbit coupling makes to the gap is from HSE06 made self-consistent with it.", "Coordinates of k are in the reciprocal axes of the conventional cell."], "structure": {"cell": {"a": 7.723, "b": 7.667, "c": 6.331, "beta": 124.54}, "sites": [["Na", "2a", 0, 0, 0], ["Na", "4b", 0.016, 0.2702, 0.5504], ["Pb", "2a", 0.4622, 0, 0.0109], ["F", "2a", 0.1238, 0, 0.7481], ["F", "2a", 0.3557, 0, 0.2597], ["F", "2a", 0.6621, 0, 0.8785], ["F", "4b", 0.1596, 0.3119, 0.2881], ["F", "4b", 0.3783, 0.2347, 0.7957]], "relaxed_in": "r²SCAN", "starting_structure": "a calculated one from the Alexandria database"}, "values": {"band_gap_eV": 5.01, "gap_type": "indirect", "valence_top_at": "zone-boundary point k = (0, 1, 0)", "conduction_bottom_at": "Γ", "least_direct_gap_eV": 5.13, "least_direct_gap_at": "Γ", "band_gap_with_spin_orbit_eV": 5.03, "least_direct_gap_with_spin_orbit_eV": 5.16}, "ground_state": {"method": "r²SCAN", "program": "dft", "energy_above_hull_meV_per_atom": 3, "band_gap_eV": 3.61, "band_gap_with_spin_orbit_eV": 3.64, "magnetic_order": "none"}, "notes_on_the_results": {"on_the_method": {"known_error": "In our tests on ten ionic halides to which it gave 4 to 6 eV, HSE06 was 1.1 to 2.6 eV narrower than the measured band gap."}}, "run_times": {"this_property": ["HSE06 single point with band energies, 2 runs (11 atoms): 10 s (32 k-points, bands at 3 k-points) and 10 s (3×3×3 k-mesh, bands at 2 k-points) on 16 vCPUs (AMD EPYC).", "HSE06+SOC single point with band energies (11 atoms, 3×3×3 k-mesh, bands at 2 k-points): 58 s on 16 vCPUs (AMD EPYC).", "Together these used 21 vCPU-minutes."]}}